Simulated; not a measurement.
{"series": "Pt on Si's site in Si, at each charge, as a scatterer of heat", "what_changes": "the charge", "about": "These values are gathered from the members' own records, and the series may have further members that aren't given here. A pair of members is compared in the methods that have both. The methods disagree on it if two put it in opposite orders, each by more than any stated margin, and it's otherwise too close to tell if one is within that margin. Signs are counted likewise. A percentage is null where the mean size is within the margin. Agreement between methods doesn't show that they're right.", "quantities": [{"quantity": "the thermal resistivity that 1e20 defects per cm³ add at 300 K, in m K/kW", "methods_and_checks": ["Each value is from VASP's force constants in that method, our T-matrix for one defect, and phono3py's Boltzmann equation, with our own sum over the three lowest branches. HSE06 and PBEsol take part of their force constants from r²SCAN, so the three aren't independent. Scattering by free carriers is left out, and for dopants that give them the measured added resistivity is typically four times r²SCAN's. For other impurities r²SCAN's is typically off by a factor of 1.6, either way. Both missed our pass mark of 1.5. Defects nearly always lower the conductivity, so the tally of signs says little here."], "members": [{"member": "a charge of +1", "note": "It's rough in every method, for a reason that its own record gives.", "r²SCAN": 18.8, "HSE06": 20.4, "PBEsol": 21.0}, {"member": "a charge of 0", "note": "It's rough in r²SCAN, for a reason that its own record gives.", "r²SCAN": 30.0}]}, {"quantity": "the fall in the conductivity, as a mean over directions, at 300 K with 1e20 defects per cm³, in per cent", "methods_and_checks": ["Each value is from VASP's force constants in that method, our T-matrix for one defect, and phono3py's Boltzmann equation, with our own sum over the three lowest branches. HSE06 and PBEsol take part of their force constants from r²SCAN, so the three aren't independent. Scattering by free carriers is left out, and for dopants that give them the measured added resistivity is typically four times r²SCAN's. For other impurities r²SCAN's is typically off by a factor of 1.6, either way. Both missed our pass mark of 1.5. Defects nearly always lower the conductivity, so the tally of signs says little here."], "members": [{"member": "a charge of +1", "note": "It's rough in every method, for a reason that its own record gives.", "r²SCAN": 74.9, "HSE06": 77.4, "PBEsol": 72.8}, {"member": "a charge of 0", "note": "It's rough in r²SCAN, for a reason that its own record gives.", "r²SCAN": 82.6}]}, {"quantity": "the guest's mean stiffness against being moved alone, as a change in per cent from that of the atom that it replaces", "methods_and_checks": ["Each value is from VASP's force constants in that method, our T-matrix for one defect, and phono3py's Boltzmann equation, with our own sum over the three lowest branches. HSE06 and PBEsol take part of their force constants from r²SCAN, so the three aren't independent. Scattering by free carriers is left out, and for dopants that give them the measured added resistivity is typically four times r²SCAN's. For other impurities r²SCAN's is typically off by a factor of 1.6, either way. Both missed our pass mark of 1.5."], "members": [{"member": "a charge of +1", "note": "It's rough in every method, for a reason that its own record gives.", "r²SCAN": -2.0, "HSE06": -8.0, "PBEsol": 4.0}, {"member": "a charge of 0", "note": "It's rough in r²SCAN, for a reason that its own record gives.", "r²SCAN": 7.0}]}]}